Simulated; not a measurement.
{"formula": "YN", "space_group": "Fm-3m", "property": "point defect", "of": {"defect": "Hf on Y's site"}, "method": {"name": "r²SCAN supercell at one k-point, searched from several starting structures in PBEsol, relaxed in VASP, given its energies by single points in our DFT code, corrected for its size, and set against HSE06's band edges", "program": "VASP 6.6.1 for the supercells' structures, with our DFT code for their energies, our DFT code for the band edges and the permittivity, and pydefect 0.10.1 for the correction", "known_error": "Twenty donors' levels were 0.15 eV from measured ones on average, but the seven deeper than 0.1 eV were 0.4 off and the worst 1.4; formation energies were 0.5 eV off for Schottky and Frenkel pairs, nearly all in halides, and a like calculation of neutral oxygen vacancies was 0.8 eV off. All those tests but the oxygen vacancies' had VASP's energies for the supercells, and not our DFT code's. The cells weren't relaxed again in our DFT code, which would usually change the energies only slightly."}, "notes": ["Charges from +1 to −1 were calculated, in a supercell of 54 atoms whose images lie 10.4 Å apart. There, at one mean-value k-point, away from Γ, VASP relaxed seven defect structures with PBEsol, and then, with r²SCAN, the best at each charge that the defect held. A relaxation stops, often at its first step in the second functional, once it is predicted to gain under 4 meV more in the first or 8 meV in the second, and that gain is counted. One that runs out of steps may have up to 50 meV left. The size correction (after Kumagai and Oba) uses a static permittivity of 79.", "N₂ is taken as no richer than at 1000 K and 1 bar, and all else is at 0 K.", "Only the nearest neighbours are listed, so longer bonds may be left out."], "caution": "Some of these results are doubtful; see the notes after them.", "structure": {"cell": {"a": 4.896}, "sites": [["Y", "4a", 0, 0, 0], ["N", "4b", 0.5, 0.5, 0.5]], "relaxed_in": "r²SCAN", "starting_structure": "a measured one from the Crystallography Open Database"}, "values": {"host_band_gap_eV": 1.1, "stable_charges": [1, 0], "further_charges_may_be_stable": true, "transition_levels": [{"charges": "+1/0", "above_valence_band_eV": 1.1, "below_conduction_band_eV": 0.0, "kind": "shallow donor"}], "formation_energy_with_fermi_level_at_valence_band_top_eV": {"+1": -1.5, "0": -0.41}, "formation_energy_with_fermi_level_in_mid_gap_eV": -0.95, "growth_for_these_energies": {"favours_the_defect": "most", "chemical_potentials_from_elements_at_0_K_eV": {"Hf": -0.25, "Y": 0.0}, "in_equilibrium_with": ["solid Y₅HfN₆ from Alexandria"]}}, "ground_state": {"method": "r²SCAN", "program": "our DFT code", "energy_above_hull_meV_per_atom": 0, "magnetic_order": "none"}, "notes_on_the_results": {"notes": ["Its formation energy is below zero at every Fermi level, so either the crystal takes up this defect in bulk, or a competing phase that would limit it isn't listed.", "Aligned by the mean electrostatic potential, HSE06's valence-band top lies 0.49 eV below r²SCAN's, and its conduction-band bottom 0.02 eV above r²SCAN's, whose gap is 0.59 eV with the supercell's settings. Unless it is said below, a deep level stays put while those edges move, so its depth changes by that edge's shift.", "The formation energies and levels are from single points in our DFT code with r²SCAN, at the same k-point, on the structures that VASP relaxed: the perfect cell's and the defect's at a charge of +1. The elements' energies are our DFT code's too, as the chemical potentials are. The structures, the spins, the orbitals that decide which states count and the band masses are VASP's. So are r²SCAN's own gap and band edges above.", "The level (+1/0) is shallow: no deeper state of its electron was found by a search that began in PBEsol, and a hydrogen-like model with a calculated band mass of 0.23 free-electron masses binds it by under 0.01 eV.", "At a charge of +1, it has 6 N at 2.29 to 2.32 Å, where Y had 6 N at 2.45 Å.", "Where Hf has a partly filled d or f shell, its levels are less sure, since r²SCAN misplaces such a shell. At a charge of −1 the extra electrons spread widely from each of the search's usual starting structures that settled in PBEsol, whose conduction band lies too low. So three distorted starting structures were relaxed again at a k-point where that band lies 0.46 eV higher. None gave a settled structure with those electrons localised in the gap. A DX centre isn't ruled out.", "The remaining notes are on the crystal's structure and ground state.", "At its size, the gap in r²SCAN is typically 20 to 40% too narrow, by our tests, and can be under half the real one."]}, "run_times": {"this_property": ["Our DFT code, r²SCAN single point, 3 runs: from 4 s (2 atoms, 7×7×7 k-mesh) to 13 s (54 atoms, 1 k-point, charged cell) on 4 vCPUs, summing to 22 s.", "Our DFT code, HSE06 single point (2 atoms, 8×8×8 k-mesh): 4 s on 16 vCPUs (AMD EPYC).", "Our DFT code, r²SCAN single point with band energies (2 atoms, 9×9×9 k-mesh, bands at 4 k-points): 7 s on 4 vCPUs (Intel Xeon).", "Our DFT code, r²SCAN DFPT Γ-point phonons, permittivity and Born charges with their ground state (2 atoms, 9×9×9 k-mesh, 15×15×15 k-mesh for the density and further k-points of its own for the field's response): 22 s on 4 vCPUs (Intel Xeon).", "pydefect, finite-size charge corrections, 6 runs: 2 to 3 s each on 4 vCPUs (AMD EPYC), summing to 14 s.", "Its runs, timed or not, include those on the perfect crystal, and any on an element, but not those behind its hull of competing phases."]}}